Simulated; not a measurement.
{"formula": "Hf2IrAl8", "space_group": "P4/mmm", "property": "relaxed structure and formation energy", "method": {"name": "r²SCAN", "program": "dft", "known_error": "On alloys and other crystals with few anions or none in our tests, it missed measured formation enthalpies by 0.05 eV per atom and volumes by 1.5% on average. Its competing phases and elements may have used any of our builds. Put on one zero, their energies agreed within 0.13 meV per atom in nine of ten, but about one magnetic run in fifty ended in another state."}, "notes": ["A learned potential took the relaxation's first steps, and DFT finished it. No distortion of lower symmetry was looked for, except any that an order of spins or orbitals brings, so the crystal may be unstable against one.", "The values with spin–orbit coupling rest on a further run, with no atom moved. All the others leave it out.", "The hull is built from a list of measured and predicted phases of these elements, in the same method. Most of those were relaxed by a learned potential and then loosely by DFT, which in a few left the potential's cell as it was.", "In our tests the cohesive energies of 22 transition metals missed by 0.4 eV per atom on average, and a compound carries its elements' errors in proportion.", "The states at the Fermi level are averaged over about 0.1 eV.", "A label such as Al1 counts that element's sites, in the structure's order.", "The formation energy is relative to hcp Hf, fcc Ir and fcc Al.", "Our list of phases has no other structure of this formula, so none was compared."], "values": {"formation_energy_eV_per_atom": -0.546, "energy_above_hull_meV_per_atom": 30, "cohesive_energy_eV_per_atom": 4.96, "band_gap_eV": 0.0, "states_at_fermi_level_per_eV_per_atom": 0.33, "unenhanced_sommerfeld_coefficient_mJ_per_K2_per_mol_of_atoms": 0.77, "density_g_per_cm3": 6.87, "volume_Å3_per_atom": 16.82, "magnetic_order": "none", "formation_energy_with_spin_orbit_eV_per_atom": -0.541, "band_gap_with_spin_orbit_eV": 0.0, "states_at_fermi_level_with_spin_orbit_per_eV_per_atom": 0.33, "dimensions_of_bonding": 3, "is_polar": false, "nearest_neighbours_Å": {"Ir–Al": 2.49, "Al–Al": 2.75, "Hf–Al": 2.88}, "neighbours": {"Hf": "12 Al (4 at 2.88, 4 at 2.89 and 4 at 2.93 Å) and 1 Ir at 3.38 Å", "Ir": "8 Al at 2.49 Å and 2 Hf at 3.38 Å", "Al1": "4 Hf at 2.88 Å and 8 Al (4 at 2.91 and 4 at 2.93 Å) [cuboctahedron]", "Al2": "8 Al (4 at 2.86 and 4 at 2.91 Å) and 4 Hf at 2.93 Å [cuboctahedron]", "Al3": "2 Ir at 2.49 Å (113° apart), 7 Al (1 at 2.75, 2 at 2.86 and 4 at 2.93 Å) and 2 Hf at 2.89 Å"}, "lowest_mixture_of_other_formulas": [{"formula": "HfAl3", "space_group": "I4/mmm", "share_of_atoms": 0.606, "formation_energy_eV_per_atom": -0.439, "structure_is_from": "the Materials Project"}, {"formula": "Hf2Ir3Al9", "space_group": "Cmcm", "share_of_atoms": 0.212, "formation_energy_eV_per_atom": -0.829, "structure_is_by_analogy": true}, {"formula": "IrAl3", "space_group": "P6_3/mmc", "share_of_atoms": 0.182, "formation_energy_eV_per_atom": -0.742, "structure_is_from": "the Materials Project"}], "energy_above_that_mixture_meV_per_atom": 30}, "structure": {"cell": {"a": 4.143, "c": 10.777}, "sites": [["Hf", "2g", 0, 0, 0.314], ["Ir", "1a", 0, 0, 0], ["Al", "2e", 0, 0.5, 0.5], ["Al", "2h", 0.5, 0.5, 0.3109], ["Al", "4i", 0, 0.5, 0.1274]], "relaxed_in": "r²SCAN", "before_relaxation": {"source": "a calculated one from the Alexandria database", "space_group": "P4/mmm", "cell": {"a": 4.169, "c": 10.834}, "sites": [["Hf", "2g", 0, 0, 0.3142], ["Ir", "1a", 0, 0, 0], ["Al", "2e", 0, 0.5, 0.5], ["Al", "2h", 0.5, 0.5, 0.3114], ["Al", "4i", 0, 0.5, 0.1287]]}}, "notes_on_the_results": {"notes": ["The relaxed crystal is itself among the listed phases, one from Alexandria.", "No lower state came from starting with parallel or opposed spins."]}, "run_times": {"relaxation_and_ground_state": ["The learned potential PET-MAD, first guess at the structure, which DFT may not use (11 atoms): 10 s on 4 vCPUs (Intel Xeon).", "r²SCAN single point, 8 runs (11 atoms): from 6 s (216 k-points, light settings) to 13 s (196 k-points, spin-polarised, light settings) on 4 vCPUs, summing to 71 s.", "r²SCAN single point, 4 runs (22 atoms, spin-polarised, light settings): from 10 s (108 k-points) to 13 s (100 k-points) on 16 vCPUs, summing to 44 s.", "r²SCAN relaxation (11 atoms, 196 k-points, 5 steps): 16 s on 4 vCPUs (Intel Xeon 6975P-C).", "r²SCAN single point with band energies (11 atoms, 256 k-points, bands at 126 k-points): 13 s on 4 vCPUs (AMD EPYC 9R45).", "r²SCAN single point with density of states (11 atoms, 147 k-points, 1,176-point k-mesh for the density of states): 13 s on 4 vCPUs (Intel Xeon 6975P-C).", "r²SCAN+SOC single point with density of states (11 atoms, 147 k-points, 1,176-point k-mesh for the density of states): 22 s on 16 vCPUs (AMD EPYC).", "Together these used 26 vCPU-minutes."]}}